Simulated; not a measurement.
{"formula": "NbO(PO4)", "space_group": "P4/n", "property": "lattice thermal conductivity", "of": {"temperature_K": 300}, "method": {"name": "the phonons' Boltzmann equation with three-phonon, four-phonon and isotope scattering, and wave-like tunnelling between branches, on forces from r²SCAN", "program": "The DFT code, phono3py 4.13 and FourPhonon 1.3, with our own scripts for the force constants", "known_error": "In our test of r²SCAN near 300 K on 44 crystals that are bonded in three dimensions, it lay typically 13% above single crystals' measured values and 50% above polycrystals', and one in ten was off by a factor of 2."}, "notes": ["The conductivity is a mean over directions, for the perfect lattice as it is at 0 K, whether or not that survives to this temperature.", "The force constants were fitted to the forces in 100 randomly displaced supercells, with Born charges found by perturbation theory with r²SCAN.", "The strongest bonds set the cubic forces' share, which says little of a loosely held atom.", "The carriers' medians are weighted by the heat that each mode carries, and that of the free path needn't be the product of the other two. These medians follow whichever modes still carry the heat, so more scattering can raise them.", "Branches are counted from the lowest at each wavevector.", "The phonons' mesh has 539 wavevectors, and a listed mode's share of the heat is that of all its equivalent wavevectors together. The modes nearest Γ also stand for the longer waves that the mesh misses, so their shares, and those of the lowest frequencies, depend on the mesh.", "Tunnelling between branches is in the conductivity, and is left out of the shares of the heat and of the medians.", "The grains' walls are taken to scatter every phonon. The values by axis within one grain have the bulk crystal's tunnelling.", "An element's sites are numbered in the order in which the structure lists them.", "Wavevectors q are in the reciprocal axes of the conventional cell.", "The remaining notes are on the crystal's structure and ground state.", "In a wide-gap oxide of Ti, V, Nb, Ta, Mo or W, the gap in r²SCAN is typically 0 to 15% below the measured edge of absorption, by our tests."], "structure": {"origin_choice": 2, "cell": {"a": 6.419, "c": 4.103}, "sites": [["Nb", "2c", 0.25, 0.25, 0.2813], ["P", "2a", 0.25, 0.75, 0], ["O", "2c", 0.25, 0.25, 0.7098], ["O", "8g", 0.0561, 0.7302, 0.786]], "relaxed_in": "r²SCAN", "starting_structure": "a measured one from the Crystallography Open Database"}, "values": {"conductivity_W_per_m_K": 9.9, "conductivity_by_axis_W_per_m_K": {"a": 12, "b": 12, "c": 6.4}, "isotopically_pure_conductivity_W_per_m_K": 9.9, "conductivity_in_100_nm_grains_W_per_m_K": 6.9, "conductivity_by_axis_within_one_100_nm_grain_W_per_m_K": {"a": 7.9, "b": 7.9, "c": 4.8}, "frequency_below_which_heat_is_carried_in_100_nm_grains_cm-1": {"50%": 120, "90%": 415}, "percent_of_heat_by_the_lowest_three_branches_in_100_nm_grains": 48, "lattice_thermal_diffusivity_mm2_per_s": 4.4, "isochoric_heat_capacity_MJ_per_m3_K": 2.25, "heat_carriers": {"median_free_path_nm": 26, "median_speed_km_per_s": 3.5, "median_lifetime_ps": 7.6, "percent_of_heat_capacity_that_carries_half_the_heat": 2.2}, "frequency_below_which_heat_is_carried_cm-1": {"50%": 92, "90%": 352}, "percent_of_heat_by_frequency_cm-1": {"0 to 100": 55, "100 to 200": 28, "200 to 300": 6, "300 to 400": 3, "400 to 500": 3, "500 to 600": 0, "600 to 700": 0, "over 700": 5}, "percent_of_heat_by_branch": {"1": 26, "2": 28, "3": 7, "4": 5, "5": 7, "6": 5, "7 to 42": 22}, "modes_that_carry_the_most_heat": [{"branch": 2, "at": "q = (1/7, 0, 0)", "equivalent_wavevectors": 4, "frequency_cm-1": 29, "speed_km_per_s": 3.8, "lifetime_ps": 120, "percent_of_heat": 5.9}, {"branch": 1, "at": "q = (1/7, 0, 1/11)", "equivalent_wavevectors": 8, "frequency_cm-1": 38, "speed_km_per_s": 3.5, "lifetime_ps": 50, "percent_of_heat": 3.7}, {"branch": 1, "at": "q = (1/7, 0, 0)", "equivalent_wavevectors": 4, "frequency_cm-1": 26, "speed_km_per_s": 3.6, "lifetime_ps": 75, "percent_of_heat": 3.5}, {"branch": 2, "at": "q = (1/7, 1/7, 1/11)", "equivalent_wavevectors": 8, "frequency_cm-1": 61, "speed_km_per_s": 4.7, "lifetime_ps": 21, "percent_of_heat": 2.4}, {"branch": 2, "at": "q = (1/7, 1/7, 0)", "equivalent_wavevectors": 4, "frequency_cm-1": 57, "speed_km_per_s": 5.1, "lifetime_ps": 30, "percent_of_heat": 2.3}, {"branch": 2, "at": "q = (1/7, 0, 1/11)", "equivalent_wavevectors": 8, "frequency_cm-1": 43, "speed_km_per_s": 4.2, "lifetime_ps": 19, "percent_of_heat": 2.0}, {"branch": 1, "at": "q = (1/7, 1/7, 0)", "equivalent_wavevectors": 4, "frequency_cm-1": 37, "speed_km_per_s": 3.7, "lifetime_ps": 42, "percent_of_heat": 1.7}, {"branch": 2, "at": "q = (1/7, 2/7, 1/11)", "equivalent_wavevectors": 8, "frequency_cm-1": 81, "speed_km_per_s": 4.5, "lifetime_ps": 15, "percent_of_heat": 1.4}], "heat_capacity_weighted_anharmonic_linewidth_percent_of_frequency": 1.4, "cubic_forces_at_classical_thermal_displacements_percent_of_harmonic": 13, "four_phonon_percent_of_heat_carrying_phonons_scattering": 13, "tunnelling_percent_of_conductivity": 3}, "ground_state": {"method": "r²SCAN", "program": "dft", "energy_above_hull_meV_per_atom": 0, "magnetic_order": "none"}, "notes_on_the_results": {"notes": ["The conductivity would be 17% higher without four-phonon scattering, and 2% lower in the relaxation-time approximation.", "Our own correction for the longest sound waves, which phono3py's mesh samples poorly, gives 11% of the conductivity.", "Tunnelling isn't calculated again for the mean values without four-phonon scattering, with one isotope of each element and in grains, but is held at 0.25 W/(m K).", "By the fitted force constants, the lowest optical mode at Γ is 71 cm⁻¹, moving the atoms mostly perpendicular to c, with 98% of its kinetic energy on O (97% on O2); and the lowest mode of the waves that double the cell, at Z, is 68 cm⁻¹, moving the atoms mostly perpendicular to c, with 43% of its kinetic energy on O (39% on O2), 39% on Nb and 18% on P.", "A separate calculation of its harmonic spectrum, by frozen waves, found no imaginary mode at its own wavevectors."]}, "run_times": {"this_property": ["Drawing of randomly displaced supercells: 3 s on 4 vCPUs (AMD EPYC).", "r²SCAN single point, 54 runs: from 12 s (56 atoms, 4 k-points) to 23 s (70 atoms, 4 k-points) on 4 vCPUs (AMD EPYC), summing to 16 min.", "r²SCAN single point, 50 runs: from 8 s (56 atoms, 2×2×2 k-mesh) to 21 s (70 atoms, 2×2×2 k-mesh) on 16 vCPUs, summing to 8.9 min.", "r²SCAN DFPT permittivity and Born charges with their ground state (14 atoms, 54 k-points, further k-points of its own for the field's response): 10 s on 16 vCPUs (AMD EPYC).", "phono3py and FourPhonon, phonon Boltzmann transport with three-phonon scattering and randomly sampled four-phonon processes, after a fit of force constants to given forces (14 atoms, 539 three-phonon q-points): 3.6 min on 16 vCPUs (Intel Xeon).", "Together these used 4.4 vCPU-hours."]}}